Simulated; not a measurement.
{"reaction": "W(OEt)6 → W(OEt)5 + OEt", "what": "Loss of OEt from hexaethoxotungsten as a radical, in the gas", "ligands": {"OEt": "ethoxo"}, "about": "Each species is calculated as one uncharged molecule in vacuum, in its lowest form found, whatever its form in a real solid, liquid or vapour. Molecules are chosen to fill series, and some have never been made.", "series": ["Loss of X from WX6 as a radical, in the gas", "Loss of OEt from W(OEt)Z5 as a radical, in the gas"], "method": {"program": "The DFT code, in Gaussian basis sets, with all electrons and scalar relativity (X2C).", "structures": "Shapes, conformers and spins were searched with the learned potential OrbMol-v2. The lowest few of each spin were then relaxed in PBE0-D3(BJ), which also gave the harmonic vibrations. That used x2c-TZVPPall on C and H, and the energies' basis on other atoms.", "energies": "Single points on those structures, each with a search for lower electronic states, in x2c-TZVPPall (quadruple zeta from K on) with added diffuse functions, and with no counterpoise correction. Open shells are unrestricted, and so is a singlet where that lowers it. Each species has the spin that is lowest in ωB97M-V, which is the main method. ωB97M(2) is a double hybrid. Its second-order term can fail badly for a partly filled d shell, above all in the first row.", "thermal_terms": "An ideal gas at 1 bar, of rigid rotors with PBE0-D3(BJ)'s unscaled harmonic vibrations. The entropy of modes under about 100 cm⁻¹ is damped by Grimme's formula. Only one conformer counts, so entropies and free energies of floppy molecules are rough. All the methods share these terms, and the spin–orbit shift.", "charges_and_bond_orders": "Intrinsic charges and spin populations come from the DFT code's own form of intrinsic atomic orbitals, and bond orders are Wiberg–Mayer indices in similar orbitals.", "spin_orbit_coupling": "Its shift is that of self-consistent two-component PBE0, in a triple-zeta basis with spin–orbit core potentials on heavy atoms. A light degenerate radical has its first-order lowering instead, and a free F, Cl or Br atom has its hydride's shift plus that lowering (an atom's from the DFT code's built-in PBE atom)."}, "check_against_measurements": "This reaction counts as unchecked, as the check had too few cases like it. On 30 measured transition metals' bond enthalpies (nearly all to F, Cl or methyl, and none of them to Zr or Hf), ωB97M-V is off by a mean of 18 kJ/mol (4.8%), and passes the marks that were set beforehand.", "check_of_the_search": "Of 139 random reactions that were searched again, with 2.5 times the effort and other random starts, 0 of 263 species and 2 of 32 saddles came out over 4 kJ/mol lower. The largest fall in a barrier was 41 kJ/mol (13%). The reaction enthalpies moved by a mean of 0.1 kJ/mol (0.04%). That leaves out 1 whose repeat hadn't ended.", "products_less_reactants": {"enthalpy_at_298_K_kJ_per_mol": {"ωB97M-V": 297.6, "PBE0-D3(BJ)": 296.9, "r²SCAN-D4": 324.8, "ωB97M(2)": 321.6}, "agreement": "The 4 values agree on its sign. They span 28 kJ/mol, or 9% of ωB97M-V's.", "its_parts_kJ_per_mol": {"ωB97M-V electronic energy": 315.3, "spin–orbit shift": -2.9, "PBE0-D3(BJ) zero-point energy": -17.5, "heating to 298 K": 2.8}, "PBE0-D3(BJ)_entropy_at_298_K_J_per_mol_K": 214, "ωB97M-V_Gibbs_energy_at_1_bar_kJ_per_mol": {"298 K": 234, "500 K": 189, "700 K": 145}, "D3(BJ)_dispersion's_part_of_PBE0's_value_kJ_per_mol": 19.3}, "the_broken_bond_in_PBE0-D3(BJ)": {"ligand": "OEt", "distances_Å": {"W–O": 1.93}, "bond_order": 0.78, "relaxed_force_constant_N_per_m": 281, "ligand's_intrinsic_charge_e": -0.4, "ligand's_Bader_charge_e": -0.58, "electronic_energy_to_part_the_unrelaxed_fragments_kJ_per_mol": 423, "their_relaxation_afterwards_kJ_per_mol": {"the rest": -101, "the ligand": -8}}, "ceilings_on_the_rate": {"method": "A rough ceiling, as no path was searched: the equilibrium constant, times the rate at which the two products would rejoin if every collision of hard spheres 5 Å across did so, and at most kT/h. A barrier to rejoining, a change of spin or the need to line up makes the real rate lower, perhaps by powers of ten. It's the forward rate alone, in the high-pressure limit, so a small molecule at a reactor's pressure can be far slower, and a surface far faster. The rates aren't checked against measurements, and an error of 10 kJ/mol changes one 8-fold at 300 °C. The methods share their entropies, whose error can be tenfold too, and isn't in the spread.", "200 °C": {"log10_of_the_rate_per_s": {"ωB97M-V": -11.8, "PBE0-D3(BJ)": -11.7, "r²SCAN-D4": -14.8, "ωB97M(2)": -14.4}, "spread_across_methods_in_powers_of_ten": 3.1, "in_ωB97M-V": {"set_by": "the products' parting", "ΔH_kJ_per_mol": 297, "log10_of_the_prefactor_of_exp(−ΔH/RT)_per_s": 21.0}}, "300 °C": {"log10_of_the_rate_per_s": {"ωB97M-V": -6.0, "PBE0-D3(BJ)": -6.0, "r²SCAN-D4": -8.5, "ωB97M(2)": -8.2}, "spread_across_methods_in_powers_of_ten": 2.5, "in_ωB97M-V": {"set_by": "the products' parting", "ΔH_kJ_per_mol": 296, "log10_of_the_prefactor_of_exp(−ΔH/RT)_per_s": 20.9}}, "400 °C": {"log10_of_the_rate_per_s": {"ωB97M-V": -2.0, "PBE0-D3(BJ)": -2.0, "r²SCAN-D4": -4.1, "ωB97M(2)": -3.9}, "spread_across_methods_in_powers_of_ten": 2.2, "in_ωB97M-V": {"set_by": "the products' parting", "ΔH_kJ_per_mol": 295, "log10_of_the_prefactor_of_exp(−ΔH/RT)_per_s": 20.9}}}, "species": [{"species": "W(OEt)6", "name": "hexaethoxotungsten", "formula": "C12H30O6W", "spin": "singlet", "starts_relaxed": {"by the learned potential": 88, "by DFT, until clearly higher": 2}, "in_PBE0-D3(BJ)": {"bonds_to_the_centre": [{"ligand": "OEt", "count": 1, "distances_Å": {"W–O": 1.907}, "bond_order": 0.83, "relaxed_force_constant_N_per_m": 306, "ligand's_intrinsic_charge_e": -0.35}, {"ligand": "OEt", "count": 2, "distances_Å": {"W–O": 1.924}, "bond_order": 0.79, "relaxed_force_constant_N_per_m": 279, "ligand's_intrinsic_charge_e": -0.39}, {"ligand": "OEt", "count": 3, "distances_Å": {"W–O": 1.873}, "bond_order": 0.91, "relaxed_force_constant_N_per_m": 378, "ligand's_intrinsic_charge_e": -0.29}], "angles_degrees": {"O–W–O": [82, 84, 85, 87, 88, 93, 94, 95, 97, 170, 171]}, "centre's_charge_e": {"intrinsic": 2.01, "Bader": 3.23}, "dipole_moment_D": 1.43, "highest_filled_level_eV": -7.31, "orbital_gap_eV": 5.92, "zero_point_energy_kJ_per_mol": 1112.5, "entropy_at_298_K_J_per_mol_K": 744, "strongest_harmonic_infrared_bands_[cm⁻¹,km/mol]": [[573, 397], [1100, 260], [1143, 771], [1159, 381], [1174, 414]], "atoms_Å": "W 0.000 0.000 0.000; C -2.656 -2.718 -0.005; C -2.132 -1.867 1.130; O -0.807 -1.478 0.895; H -2.674 -2.142 -0.931; H -3.671 -3.055 0.214; H -2.024 -3.595 -0.154; H -2.160 -2.426 2.072; H -2.762 -0.979 1.248; C -2.544 2.741 -1.158; C -2.499 1.748 -0.016; O -1.786 0.602 -0.386; H -1.536 3.057 -1.430; H -3.013 2.296 -2.038; H -3.118 3.625 -0.870; H -3.517 1.452 0.264; H -2.031 2.211 0.861; C 2.674 -1.182 2.571; C 2.098 -1.819 1.324; O 1.607 -0.852 0.445; H 3.487 -0.501 2.317; H 3.064 -1.952 3.240; H 1.907 -0.619 3.104; H 2.867 -2.395 0.799; H 1.277 -2.499 1.580; C -0.350 1.702 3.912; C -0.786 0.715 2.854; O -0.131 0.990 1.651; H 0.729 1.641 4.070; H -0.590 2.722 3.609; H -0.850 1.496 4.861; H -1.873 0.775 2.711; H -0.569 -0.313 3.170; C -0.298 0.493 -3.784; C -0.840 -0.595 -2.883; O -0.063 -0.723 -1.728; H 0.731 0.278 -4.075; H -0.907 0.567 -4.687; H -0.316 1.454 -3.271; H -1.868 -0.361 -2.582; H -0.841 -1.561 -3.397; C 2.616 2.652 0.608; C 1.269 2.797 -0.063; O 0.836 1.577 -0.591; H 2.544 1.962 1.449; H 2.955 3.622 0.980; H 3.359 2.269 -0.093; H 1.321 3.519 -0.885; H 0.526 3.150 0.660"}}, {"species": "W(OEt)5", "name": "pentaethoxotungsten", "formula": "C10H25O5W", "spin": "doublet", "⟨S²⟩_in_ωB97M-V": 0.753, "starts_relaxed": {"by the learned potential": 68, "by DFT, until clearly higher": 2}, "in_PBE0-D3(BJ)": {"bonds_to_the_centre": [{"ligand": "OEt", "count": 1, "distances_Å": {"W–O": 1.938}, "bond_order": 0.79, "relaxed_force_constant_N_per_m": 326, "ligand's_intrinsic_charge_e": -0.42}, {"ligand": "OEt", "count": 2, "distances_Å": {"W–O": 1.884}, "bond_order": 0.92, "relaxed_force_constant_N_per_m": 387, "ligand's_intrinsic_charge_e": -0.35}, {"ligand": "OEt", "count": 1, "distances_Å": {"W–O": 1.928}, "bond_order": 0.82, "relaxed_force_constant_N_per_m": 345, "ligand's_intrinsic_charge_e": -0.4}, {"ligand": "OEt", "count": 1, "distances_Å": {"W–O": 1.855}, "bond_order": 0.96, "relaxed_force_constant_N_per_m": 414, "ligand's_intrinsic_charge_e": -0.3}], "angles_degrees": {"O–W–O": [87, 88, 93, 95, 119, 122, 171]}, "centre's_charge_e": {"intrinsic": 1.81, "Bader": 2.8}, "centre's_intrinsic_spin_population": 0.89, "dipole_moment_D": 1.22, "highest_filled_level_eV": -4.63, "orbital_gap_eV": 3.37, "zero_point_energy_kJ_per_mol": 925.8, "entropy_at_298_K_J_per_mol_K": 679, "strongest_harmonic_infrared_bands_[cm⁻¹,km/mol]": [[562, 201], [1089, 478], [1123, 332], [3046, 302], [3126, 194]], "atoms_Å": "W 0.000 0.000 0.000; C -1.713 1.649 -3.140; C -0.860 0.426 -2.882; O 0.036 0.656 -1.824; H -1.087 2.518 -3.350; H -2.331 1.866 -2.267; H -2.373 1.484 -3.995; H -0.273 0.185 -3.776; H -1.504 -0.434 -2.664; C -0.224 3.799 -0.076; C 0.946 2.852 -0.192; O 0.698 1.665 0.540; H -0.435 4.028 0.970; H -0.011 4.733 -0.599; H -1.117 3.355 -0.519; H 1.848 3.301 0.236; H 1.141 2.608 -1.238; C 1.886 -0.668 3.055; C 0.532 0.005 2.980; O -0.207 -0.429 1.868; H 2.495 -0.406 2.187; H 2.420 -0.352 3.954; H 1.776 -1.753 3.080; H 0.661 1.093 2.927; H -0.049 -0.221 3.881; C -3.307 0.949 1.366; C -2.861 -0.378 0.798; O -1.868 -0.190 -0.197; H -4.109 0.802 2.093; H -3.674 1.605 0.575; H -2.475 1.444 1.871; H -3.696 -0.889 0.310; H -2.474 -1.021 1.591; C 3.303 -0.956 -1.258; C 2.002 -1.698 -1.448; O 1.107 -1.438 -0.382; H 3.132 0.122 -1.265; H 3.995 -1.196 -2.068; H 3.770 -1.231 -0.312; H 1.525 -1.403 -2.387; H 2.166 -2.778 -1.466"}}, {"species": "OEt", "name": "ethoxyl radical", "formula": "C2H5O", "smiles": "CC[O]", "spin": "doublet", "⟨S²⟩_in_ωB97M-V": 0.754}], "run_times": ["search over shapes, conformers and spins, with the learned potential OrbMol-v2, 3 runs (8 to 49 atoms): 22 to 2,010 s each on 4 vCPUs (AMD EPYC).", "PBE0-D3(BJ) relaxations and vibrations, in the DFT code (49 atoms): 1,234 s on 32 vCPUs (AMD EPYC).", "single points in four functionals, with PBE0's charges and bond orders, in the DFT code (49 atoms): 357 s on 32 vCPUs (AMD EPYC).", "PBE0-D3(BJ) relaxations and vibrations, in the DFT code (41 atoms): 6,740 s on 16 vCPUs (AMD EPYC).", "single points in four functionals, with PBE0's charges and bond orders, in the DFT code (41 atoms): 657 s on 16 vCPUs (AMD EPYC).", "PBE0-D3(BJ) relaxations and vibrations, in the DFT code (8 atoms): 45 s on 4 vCPUs (AMD EPYC).", "single points in four functionals, with PBE0's charges and bond orders, in the DFT code (8 atoms): 31 s on 4 vCPUs (AMD EPYC).", "PBE0 single points without and with spin–orbit coupling, in the DFT code, 2 runs (41 to 49 atoms): 87 to 278 s each on 16 vCPUs (AMD EPYC).", "PBE0 single points without and with spin–orbit coupling, in the DFT code (8 atoms): 19 s on 4 vCPUs (AMD EPYC).", "PBE0-D3(BJ) single points of the two unrelaxed fragments, in the DFT code (41 atoms): 54 s on 16 vCPUs (AMD EPYC)."]}